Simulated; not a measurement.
{"formula": "Ca4Ag5Zn2", "space_group": "P2/m", "property": "plasma frequency and Fermi velocity", "method": {"name": "r²SCAN", "program": "The DFT code and BoltzTraP2 26.3.1", "known_error": "In our tests on 28 metals, its plasma frequencies missed the measured ones by 13% in the median and were mostly too high, most of all in the magnets Fe and FeSn, at 1.7 and 2.6 times the measured."}, "notes": ["BoltzTraP2 interpolated the bands from 4464 irreducible k-points. The sums over the Fermi surface are at 300 K, without spin–orbit coupling. The plasma frequency is Drude's, unscreened. All electrons are taken to have one mean free path λ, which isn't calculated. Correlations that make electrons heavier are left out."], "structure": {"cell": {"a": 7.22, "b": 4.272, "c": 8.392, "beta": 90.78}, "sites": [["Ca", "2m", 0.2451, 0, 0.6132], ["Ca", "2m", 0.2734, 0, 0.1288], ["Ag", "1b", 0, 0.5, 0], ["Ag", "2n", 0.0596, 0.5, 0.3385], ["Ag", "2n", 0.3641, 0.5, 0.8728], ["Zn", "2n", 0.418, 0.5, 0.3708]], "relaxed_in": "r²SCAN", "starting_structure": "a calculated one from the Alexandria database"}, "values": {"plasma_frequency_eV": 4.69, "rms_fermi_velocity_1e5_m_per_s": 6.57, "resistivity_times_mean_free_path_1e-16_ohm_m2": 15.8, "lowest_plasma_frequency_eV": 4.11, "highest_plasma_frequency_eV": 5.1, "resistivity_times_mean_free_path_along_best_axis_1e-16_ohm_m2": 14.2, "resistivity_times_mean_free_path_along_worst_axis_1e-16_ohm_m2": 18.7}, "ground_state": {"method": "r²SCAN", "program": "dft", "energy_above_hull_meV_per_atom": 51, "magnetic_order": "none"}, "notes_on_the_results": {"notes": ["The plasma frequency is 5.10 eV along b, 4.79 at 2° from the normal to the bc plane and 4.11 at 2° from c, with a root mean square of 4.69. On their own k-mesh, these sums have 0.46 states per eV and atom at the Fermi level.", "The resistivity times λ is 14.2 × 10⁻¹⁶ Ω m² along b, 15.3 at 3° from the normal to the bc plane and 18.7 at 3° from c, with a harmonic mean of 15.8."]}, "run_times": {"this_property": ["r²SCAN single point with band energies, 14 runs (11 atoms, 168 k-points): from 8 s (bands at 222 k-points) to 68 s (bands at 893 k-points) on 16 vCPUs, summing to 5.9 min.", "BoltzTraP2, band interpolation and Boltzmann transport, 4 runs (11 atoms): from 9 s (7 bands, 91 irreducible k-points) to 24 s (7 bands, 1,584 irreducible k-points) on 4 vCPUs (AMD EPYC), summing to 57 s.", "BoltzTraP2, band interpolation and Boltzmann transport (11 atoms, 7 bands, 4,464 irreducible k-points): 59 s on 32 vCPUs (AMD EPYC).", "Together these used 2.2 vCPU-hours."]}}